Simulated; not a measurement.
{"series": "Ga adatoms on metals' bcc (100) faces", "what_changes": "the substrate's metal", "about": "These values are gathered from the members' own records, and the series may have further members that aren't given here. A pair of members is compared in the methods that have both. The methods disagree on it if two put it in opposite orders, each by more than any stated margin, and it's otherwise too close to tell if one is within that margin. Signs are counted likewise. A percentage is null where the mean size is within the margin. Agreement between methods doesn't show that they're right.", "quantities": [{"quantity": "barrier for hopping, in the easiest direction, in eV", "methods_and_checks": ["Plane-wave PAW in the DFT code. Sites and paths were searched on a learned potential that was corrected to each member's first method, and were converged in every semilocal one, while any hybrid's values are single points. A barrier for hopping is the highest saddle on the lowest route that was found from the adatom's lowest site to a copy of it, less that site's energy. On flat faces, mostly of metals, r²SCAN+rVV10's barriers have a median error of 26% against 87 measurements, which misses our mark of 20%."], "members": [{"member": "Fe(100)", "RPBE": 0.658, "r²SCAN+rVV10": 0.922}, {"member": "Nb(100)", "r²SCAN+rVV10": 1.242, "PBEsol": 1.167, "RPBE": 1.03}, {"member": "Mo(100)", "note": "Its own record lists a doubt.", "PBEsol": 1.331, "r²SCAN+rVV10": 1.273, "RPBE": 1.076}, {"member": "Ta(100)", "r²SCAN+rVV10": 1.376, "PBEsol": 1.279, "RPBE": 1.093}, {"member": "W(100)", "note": "Its own record lists a doubt.", "r²SCAN+rVV10": 1.302, "PBEsol": 1.27, "RPBE": 1.05}], "agreement": {"margin": 0.02, "r²SCAN+rVV10 against RPBE": {"on_each_member's_sign": {"agree": 5, "disagree": 0}, "on_each_pair's_order": {"agree": 7, "disagree": 1, "too_close_to_tell": 2}, "mean_difference": 0.242, "mean_absolute_difference_as_percent_of_the_mean_size": 24.6, "mean_absolute_difference_in_changes_between_members_as_percent_of_their_mean_size": 24.5}, "PBEsol against RPBE": {"on_each_member's_sign": {"agree": 4, "disagree": 0}, "on_each_pair's_order": {"agree": 3, "disagree": 0, "too_close_to_tell": 3}, "mean_difference": 0.199, "mean_absolute_difference_as_percent_of_the_mean_size": 18.8, "mean_absolute_difference_in_changes_between_members_as_percent_of_their_mean_size": 180.5}}}, {"quantity": "barrier for exchange with a surface atom, in eV", "methods_and_checks": ["Plane-wave PAW in the DFT code. Sites and paths were searched on a learned potential that was corrected to each member's first method, and were converged in every semilocal one, while any hybrid's values are single points. In an exchange the adatom takes a surface atom's place, and that atom becomes the adatom. On flat faces, mostly of metals, r²SCAN+rVV10's barriers have a median error of 26% against 87 measurements, which misses our mark of 20%."], "members": [{"member": "Fe(100)", "RPBE": 0.659, "r²SCAN+rVV10": 1.037}, {"member": "Nb(100)", "r²SCAN+rVV10": 1.448, "PBEsol": 1.364, "RPBE": 1.327}, {"member": "Mo(100)", "note": "Its own record lists a doubt.", "PBEsol": 1.564, "r²SCAN+rVV10": 1.67, "RPBE": 1.454}, {"member": "Ta(100)", "r²SCAN+rVV10": 1.933, "PBEsol": 1.808, "RPBE": 1.721}, {"member": "W(100)", "note": "Its own record lists a doubt.", "r²SCAN+rVV10": 2.067, "PBEsol": 1.864, "RPBE": 1.773}], "agreement": {"margin": 0.02, "r²SCAN+rVV10 against RPBE": {"on_each_member's_sign": {"agree": 5, "disagree": 0}, "on_each_pair's_order": {"agree": 10, "disagree": 0}, "mean_difference": 0.244, "mean_absolute_difference_as_percent_of_the_mean_size": 17.6, "mean_absolute_difference_in_changes_between_members_as_percent_of_their_mean_size": 22.7}, "PBEsol against RPBE": {"on_each_member's_sign": {"agree": 4, "disagree": 0}, "on_each_pair's_order": {"agree": 6, "disagree": 0}, "mean_difference": 0.0813, "mean_absolute_difference_as_percent_of_the_mean_size": 5.2, "mean_absolute_difference_in_changes_between_members_as_percent_of_their_mean_size": 13.9}}}, {"quantity": "adsorption energy, in eV", "methods_and_checks": ["Plane-wave PAW in the DFT code. Sites and paths were searched on a learned potential that was corrected to each member's first method, and were converged in every semilocal one, while any hybrid's values are single points. An adsorption energy is from the clean slab and the free atom, and is negative where the atom binds. Against 26 measured adsorption energies of metal atoms, nearly all on metals, r²SCAN+rVV10's median error is 26% (0.53 eV; always guessing the measured median gives 15%), and it binds too strongly in 21. That misses our mark of 10%."], "members": [{"member": "Fe(100)", "RPBE": -2.971, "r²SCAN+rVV10": -3.71}, {"member": "Nb(100)", "r²SCAN+rVV10": -4.333, "PBEsol": -4.32, "RPBE": -3.414}, {"member": "Mo(100)", "note": "Its own record lists a doubt.", "PBEsol": -4.743, "r²SCAN+rVV10": -4.661, "RPBE": -3.736}, {"member": "Ta(100)", "r²SCAN+rVV10": -4.298, "PBEsol": -4.223, "RPBE": -3.342}, {"member": "W(100)", "note": "Its own record lists a doubt.", "r²SCAN+rVV10": -4.846, "PBEsol": -4.77, "RPBE": -3.81}], "agreement": {"margin": 0.02, "all methods": {"on_each_member's_sign": {"agree": 5, "disagree": 0}, "on_each_pair's_order": {"agree": 10, "disagree": 0}}, "r²SCAN+rVV10 against RPBE": {"on_each_member's_sign": {"agree": 5, "disagree": 0}, "on_each_pair's_order": {"agree": 10, "disagree": 0}, "mean_difference": -0.915, "mean_absolute_difference_as_percent_of_the_mean_size": 26.5, "mean_absolute_difference_in_changes_between_members_as_percent_of_their_mean_size": 30.5}, "PBEsol against RPBE": {"on_each_member's_sign": {"agree": 4, "disagree": 0}, "on_each_pair's_order": {"agree": 6, "disagree": 0}, "mean_difference": -0.938, "mean_absolute_difference_as_percent_of_the_mean_size": 26.2, "mean_absolute_difference_in_changes_between_members_as_percent_of_their_mean_size": 25.0}}}]}